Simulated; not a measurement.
{"formula": "Hf6Co7Ga16", "space_group": "Fm-3m", "property": "magnetic moments under pressure", "method": {"name": "r²SCAN, from cells of slightly less and more volume with the shape and atoms relaxed, at 0 K", "program": "dft", "known_error": "In our tests of r²SCAN on three strongly magnetic metals, the net moment's fall with pressure was within 12% of the measured one in two of them, but three times too small in YFe₂, and in 29 crystals whose d ln m/d ln V was 1 or more, another meta-GGA found no magnetic order in half, and typically differed by a factor of two in the rest."}, "notes": ["The values leave out spin–orbit coupling.", "The remaining notes are on the crystal's structure and ground state.", "r²SCAN puts the magnetic metals Cr, Fe and Co too low in energy beside many of their compounds, so one that has been made can seem unstable, most of all where that element is among its competing phases.", "r²SCAN can give a metal moments that are too large, or that the real one lacks, and can choose the wrong order."], "caution": "Some of these results are doubtful; see the notes after them.", "structure": {"cell": {"a": 11.92}, "sites": [["Hf", "24e", 0.3011, 0, 0], ["Co", "4a", 0, 0, 0], ["Co", "24d", 0, 0.25, 0.25], ["Ga", "32f", 0.1211, 0.1211, 0.1211], ["Ga", "32f", 0.3402, 0.3402, 0.3402]], "relaxed_in": "r²SCAN", "starting_structure": "a calculated one from the Materials Project"}, "values": {"log_moment_slope_with_log_volume": 8.66, "hydrostatic_bulk_modulus_GPa": 132}, "ground_state": {"method": "r²SCAN", "program": "dft", "energy_above_hull_meV_per_atom": 60, "magnetic_order": "ferrimagnetic"}, "notes_on_the_results": {"notes": ["With 2% less and more volume (steps of 0.02 in ln V), and the shape and atoms relaxed, in the same magnetic order, the pressure changes by +2.84 and −2.43 GPa, which is a bulk modulus of 132 GPa.", "The integral of the spin density's size, which is 0.23 μB per atom, changes by −16.02% when squeezed and by +18.63% when stretched, so d ln m/d ln V is 8.66. The net moment changes by −0.495 and +0.603 μB per formula unit.", "Its elastic constants didn't settle whether the structure is mechanically stable, and these results are for it with its symmetry kept."]}, "run_times": {"this_property": ["r²SCAN relaxation in a fixed cell, 4 runs (29 atoms, 6×6×6 k-mesh, spin-polarised): from 54 s (2 steps) to 91 s (4 steps) on 16 vCPUs (AMD EPYC), summing to 4.5 min."]}}